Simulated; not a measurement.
{"material": "amorphous Ge₂₁In₁₅Te₆₄", "nominal_atomic_percent": {"Ge": 21.0, "In": 15.0, "Te": 64.0}, "how_its_cells_were_made": "A learned potential (a NEP) cooled 6 melts of about 100 atoms (starting temperature 1200 K) at 0.7 to 2.1 K/ps, under 0.3 GPa, and another, PET-MAD, annealed them. VASP, in r²SCAN+rVV10 without spin, then relaxed each glass's atoms and volume at 0 K. The melts were cooled under a load, which was chosen to bring six trial glasses near their measured densities. So fast a quench leaves more disorder than a real glass has, and the composition may really crystallise or unmix.", "cell": "Number 6 of 6. One cell's values scatter about the glass's.", "atoms_in_the_cell": {"Ge": 21, "In": 14, "Te": 63}, "structure": {"method": "A learned potential's quench, last relaxed in r²SCAN+rVV10 by our DFT code.", "cubic_cell_side_angstrom": 14.869, "positions_angstrom": {"Ge": [[10.06, 6.4, 12.68], [12.32, 4.06, 10.84], [0.03, 9.98, 4.54], [7.75, 0.67, 8.04], [12.43, 14.54, 0.51], [0.86, 11.6, 14.85], [4.15, 10.24, 1.57], [4.62, 10.73, 10.84], [4.47, 12.73, 4.7], [8.2, 14.39, 1.5], [5.15, 14.06, 10.32], [1.3, 4.59, 11.2], [7.89, 12.08, 6.5], [3.42, 3.34, 10.69], [2.62, 14.24, 12.62], [1.26, 6.73, 3.42], [0.08, 1.71, 9.04], [1.45, 5.15, 7.19], [9.4, 13.84, 13.14], [7.93, 11.18, 2.81], [3.89, 5.8, 7.77]], "In": [[8.08, 10.28, 13.68], [2.46, 9.74, 7.77], [11.62, 0.87, 8.51], [8.58, 4.27, 4.55], [8.18, 0.48, 4.72], [9.64, 8.05, 5.7], [14.37, 13.06, 6.55], [12.72, 5.82, 4.43], [0.95, 0.93, 2.67], [8.96, 7.09, 2.04], [9.54, 2.97, 14.86], [3.12, 4.23, 1.36], [4.63, 2.98, 4.79], [7.05, 8.22, 8.99]], "Te": [[2.42, 2.76, 8.27], [11.72, 4.53, 13.6], [13.52, 0.04, 4.55], [6.47, 9.16, 0.94], [4.88, 8.21, 7.12], [9.32, 2.44, 6.67], [9.65, 12.97, 4.5], [6.95, 2.41, 3.05], [11.39, 6.18, 6.79], [9.07, 9.86, 7.8], [2.79, 0.86, 4.83], [4.01, 5.47, 3.65], [0.7, 8.08, 6.34], [2.24, 12.31, 6.56], [1.51, 6.27, 13.25], [8.49, 5.82, 9.33], [3.55, 1.45, 1.21], [10.71, 4.84, 2.65], [2.84, 10.04, 14.18], [3.47, 1.8, 13.27], [0.27, 13.1, 12.83], [11.68, 0.21, 12.66], [6.49, 1.41, 10.2], [4.89, 12.72, 12.69], [10.14, 8.32, 14.44], [13.56, 10.27, 0.44], [7.69, 5.44, 12.22], [5.62, 11.99, 8.75], [6.19, 8.8, 11.68], [2.19, 9.93, 10.55], [0.05, 4.07, 3.97], [7.66, 0.8, 13.9], [13.4, 8.52, 11.68], [10.9, 7.38, 10.43], [4.09, 5.49, 13.94], [2.6, 14.39, 10.03], [13.21, 2.89, 7.47], [9.63, 13.74, 8.42], [4.42, 5.77, 10.33], [5.75, 4.03, 7.12], [12.54, 10.98, 12.69], [13.43, 9.66, 8.61], [1.29, 12.79, 2.32], [13.57, 8.1, 3.05], [9.73, 12.36, 0.4], [0.38, 5.04, 1.26], [6.25, 10.6, 4.83], [0.14, 6.07, 9.4], [4.4, 12.84, 1.87], [10.15, 9.54, 3.31], [7.36, 6.78, 4.53], [5.87, 14.74, 6.36], [7.5, 4.99, 0.31], [14.14, 1.66, 0.57], [13.18, 12.8, 2.62], [13.85, 13.97, 9.27], [10.5, 1.05, 1.92], [10.41, 2.08, 10.82], [11.86, 11.67, 9.74], [8.42, 12.06, 11.52], [12.65, 10.88, 6.15], [2.93, 9.2, 3.56], [14.46, 2.51, 11.63]]}}, "density": {"method": "The volume that VASP's r²SCAN+rVV10 gave after the learned potential's quench.", "known_error": "It was about 4% under the measured density in 32 chalcogenide glasses and films.", "g_per_cm3": 5.64}, "thermal_conductivity": {"method": "Calculated by the harmonic theory of Allen and Feldman, in r²SCAN+rVV10 without spin, by our plane-wave PAW DFT code. That relaxed the cell's atoms again at its volume, to 0.003 eV/Å, and found its force constants by perturbation theory, at 300 eV and Γ. They were interpolated to 4×4×4 wavevectors, with the long-ranged forces of the Born charges. A mode's diffusivity sums its couplings to the others by the heat flux, and we gave that sum's delta function a Gaussian's standard deviation of 0.3 meV, which is four spacings of the lower half of the modes. The modes have Bose–Einstein statistics, and the structure is frozen at every temperature. Anharmonicity, the long free paths of sound waves, any electrons' heat and a film's interfaces are left out.", "known_error": "It usually reads low, and it failed its check on changes. For about 35 chalcogenide glasses and films at room temperature, it gave a median of about 0.75 of the measured value, and 0.6 to 1.15 for eight in ten. Most bulk selenides read about 0.7, as did Ge₂Sb₂Te₅, the best-measured film, while one laboratory's films and two Te-rich glasses mostly read high. It followed the changes among bulk Ge–Ga–Se glasses, but among like tellurides it did worse than assuming none. Other temperatures are unchecked, and many such glasses soften or crystallise below 600 K.", "at_300_k_w_per_m_k": 0.139, "along_x_y_and_z_at_300_k_w_per_m_k": [0.131, 0.137, 0.148], "by_temperature_w_per_m_k": {"100 K": 0.13, "150 K": 0.135, "200 K": 0.137, "250 K": 0.138, "300 K": 0.139, "400 K": 0.139, "500 K": 0.139, "600 K": 0.14}}, "dielectric_response": {"method": "Perturbation theory in r²SCAN+rVV10 by our DFT code, on one shifted k-point, with the ions' part from the harmonic modes at Γ. One soft mode can dominate that part in a cell.", "known_error": "These weren't checked against measurements, and defect levels in a quenched cell's gap can inflate them. In 99 chalcogenide cells the electronic constant was a median 6% above that of a method in VASP, and the static one 9%. In this cell, the program warned that the k-points may be too few for this response.", "electronic_dielectric_constant": 16.3, "static_dielectric_constant": 33.7, "mean_born_charges_e": {"Ge": 2.2, "In": 3.13, "Te": -1.43}}, "notes_on_the_results": {"remarks": ["1 of the 6 melts showed Bragg peaks at first, and ended amorphous only when cooled again, faster."]}, "run_times": ["r²SCAN+rVV10 relaxation, perturbation theory with a field and Allen–Feldman sums in our DFT code (98 atoms): 1,122 s on 16 vCPUs (AMD EPYC)."]}